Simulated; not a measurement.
{"formula": "AgGaSe2", "space_group": "P-4m2", "property": "electronic permittivity and Born charges", "method": {"name": "HSE06 perturbation theory, with the ions held, on the structure from r²SCAN+rVV10", "program": "dft", "known_error": "In our tests of HSE06 on 19 crystals without moments, the electronic permittivity was typically 2% from the measured one, and at worst 35% too low."}, "notes": ["The indices and the reflectance, at normal incidence, hold well below the gap and above the vibrations, and the polarisability is by Clausius and Mossotti's relation. A single permittivity is a mean over directions, and the single index and the reflectance follow from the mean electronic permittivity. The principal indices are listed lowest first, and the birefringence is their spread.", "Tensors have x along a and y in the plane of a and b, and a Born tensor is that of the atom at its site's listed position, with a row for each direction of the field.", "The structure's stability wasn't tested in HSE06.", "The remaining notes are on the crystal's structure and ground state.", "r²SCAN+rVV10 puts Cu's and Ag's filled d levels too high, so such a compound's gap is typically 0.6 to 1.1 eV too narrow, and can close."], "caution": "Some of these results are doubtful; see the notes after them.", "structure": {"cell": {"a": 3.929, "c": 6.329}, "sites": [["Ag", "1a", 0, 0, 0], ["Ga", "1c", 0.5, 0.5, 0.5], ["Se", "2g", 0, 0.5, 0.2747]], "relaxed_in": "r²SCAN+rVV10", "starting_structure": "a calculated one from the Materials Project"}, "values": {"electronic_permittivity": 7.06, "refractive_index": 2.66, "principal_refractive_indices": [2.642, 2.642, 2.684], "birefringence": 0.041, "reflectance_below_the_gap": 0.205, "electronic_polarisability_Å3_per_formula_unit": 15.6, "electronic_permittivity_tensor": [[6.98, 0, 0], [0, 6.98, 0], [0, 0, 7.2]], "born_charges_e": [{"site": "Ag", "mean": 1.17, "tensor": [[1.04, 0, 0], [0, 1.04, 0], [0, 0, 1.43]]}, {"site": "Ga", "mean": 2.64, "tensor": [[2.93, 0, 0], [0, 2.93, 0], [0, 0, 2.05]]}, {"site": "Se", "mean": -1.9, "tensor": [[-2.73, 0, 0], [0, -1.24, 0], [0, 0, -1.74]]}]}, "measured": ["Measured on AgGaSe2 (chalcopyrite, I-42d): electronic permittivity 6.8.", "Measured on AgGaSe2 (I-42d): electronic permittivity 6.8 (298 K).", "Measured on AgGaSe2 (chalcopyrite, I-42d): refractive index 2.57.", "Measured on AgGaSe2 (I-42d): size of the birefringence 0.033 (single crystal, negative uniaxial).", "Measured on AgGaSe2 (I-42d): size of the birefringence 0.0328 (ne < no).", "Measured on AgGaSe2 (I-42d): size of the birefringence 0.033 (single crystal, negative (ne < no))."], "ground_state": {"method": "r²SCAN+rVV10", "program": "dft", "energy_above_hull_meV_per_atom": 35, "magnetic_order": "none"}, "notes_on_the_results": {"notes": ["Where the gap without exact exchange is narrow or closed, as it is here, HSE06's electronic permittivity can be far off.", "The remaining notes are on the crystal's structure and ground state.", "The crystal lies 35 meV per atom above another structure of this formula, a measured one (COD 1509351) in space group I-42d."]}, "run_times": {"this_property": ["HSE06 single point (4 atoms, 96 k-points): 12 s on 16 vCPUs (AMD EPYC).", "HSE06 DFPT permittivity and Born charges with their ground state (4 atoms, 96 k-points, 1,152-point non-uniform k-mesh for the field's response in a reduced basis, 18-point k-mesh for the exact exchange in that response): 4.2 min on 32 vCPUs (AMD EPYC).", "Together these used 2.3 vCPU-hours."]}}